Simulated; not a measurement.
{"formula": "CeNi2Sn2", "space_group": "P4/nmm", "property": "electric field gradients and quadrupole couplings", "method": {"name": "r²SCAN", "program": "dft", "known_error": "In our tests on 74 crystals, none a known magnet or with a U, 83 quadrupole couplings lay typically 10% from the measured ones, but small ones can be far off, and in four salts with nearly degenerate d orbitals Fe's Mössbauer splittings were mostly 1.6 to 3 times too large."}, "notes": ["Spin–orbit coupling is left out, which can move the gradients at and beside Ce and Sn. In our tests it moved some heavy elements' by next to nothing, and Bi's in Bi₂Se₃ by over half.", "The gradients are those of the magnetic state, whose order, uneven filling of the orbitals or slight distortion can give a site a gradient or an asymmetry that the structure's symmetry forbids. An NQR line leaves out the hyperfine field of that order, which would split it.", "The remaining notes are on the crystal's structure and ground state.", "r²SCAN leaves the 4f electron of trivalent Ce at the Fermi level, which can make an insulator a metal. A partly filled 4f shell has several states in r²SCAN, and a calculation can end in one that is up to 0.1 eV per atom above the lowest.", "r²SCAN can give a metal moments that are too large, or that the real one lacks, and can choose the wrong order."], "caution": "Some of these results are doubtful; see the notes after them.", "structure": {"origin_choice": 2, "cell": {"a": 4.446, "c": 10.051}, "sites": [["Ce", "2c", 0.25, 0.25, 0.239], ["Ni", "2a", 0.75, 0.25, 0], ["Ni", "2c", 0.25, 0.25, 0.6267], ["Sn", "2b", 0.75, 0.25, 0.5], ["Sn", "2c", 0.25, 0.25, 0.8756]], "relaxed_in": "r²SCAN", "starting_structure": "a calculated one from the Materials Project"}, "values": {"sites": null}, "ground_state": {"method": "r²SCAN", "program": "dft", "energy_above_hull_meV_per_atom": 0, "magnetic_order": "antiferromagnetic"}, "notes_on_the_results": {"notes": ["The gradients are for atoms at rest. Vzz is the tensor's principal value of largest size, in 10²¹ V/m², and η its asymmetry. C_Q is the size of eQVzz/h, for ⁶¹Ni, which has spin 3/2 and Q = +162 mb (Stone, IAEA, INDC(NDS)-0833, 2021). A site's number counts its element's sites in the structure's order. None is given as a value, since a gradient at Ni didn't settle.", "The gradient at Ni1 didn't settle, since its Vzz of about −0.14 changes by 0.13 on a coarser mesh of k-points.", "At Ni2, Vzz = −1.33 along c (towards a neighbouring Sn) and η = 0.02, so ⁶¹Ni has C_Q = 5.22 MHz and its NQR line at 2.61 MHz.", "By Löwdin's projections, Ni2's d orbitals hold 8.94 electrons, and dxy + dx²−y² − (dxz + dyz)/2 − dz² is −0.05, with z along the axis of Vzz. These counts move charge from anions to cations, so they compare only between sites with like neighbours, and to about 0.03 electron. A positive imbalance makes Vzz more positive, but uneven p orbitals, which aren't counted, often outweigh it.", "Vzz at other sites: Ce +3.26, Sn1 −12.3, Sn2 +0.73. Vzz at Ce is unsure, since the f shell may be partly filled, and this calculation can't be relied on for which of its orbitals are filled.", "At another element's site that isn't called unsure, a coarser mesh of k-points may change the gradient by up to a quarter, or by 0.04 × 10²¹ V/m² where it is small."]}, "run_times": {"this_property": ["r²SCAN single point with electric field gradients, 2 runs (20 atoms, spin-polarised): 85 s (216 k-points) and 2.1 min (490 k-points) on 16 vCPUs (AMD EPYC).", "r²SCAN single point (20 atoms, 216 k-points, spin-polarised): 85 s on 16 vCPUs (AMD EPYC).", "Together these used 79 vCPU-minutes."]}}